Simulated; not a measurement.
{"formula": "ReCl2F6", "space_group": "Pc", "property": "orbital make-up of the electronic states", "method": {"name": "r²SCAN+rVV10, with Löwdin's projections of the states", "program": "our DFT code", "known_error": "In our tests on 61 crystals, our DFT code and VASP agreed within 0.05 eV on a centre and 1 point on a share nine times in ten, but another choice of orbitals often changes a share by 10 to 60% of itself, and typically moves a centre by 0.1 eV, or by 0.3 for an early metal's d and 0.7 for a metal's p."}, "notes": ["Our DFT code projects the states on free atoms' orbitals, made orthogonal by Löwdin's method, and our own script averages over energy, so counts and shares are approximate.", "A shell's centre is the mean energy of the middle 80% of its filled states, over all its element's atoms, and its marks are the means around their 10% and 90% points. Its count includes its share of the bonds, so a formally empty shell has one too.", "What a shell has below the lowest energy that is counted, as in the 2s bands of N, O and F, is left out, so its count can be short.", "Energies are from the valence-band top, and states are counted down to −12 eV. A shell may have gaps between its marks, so its centre is a mean and needn't be a level. Weight in a distant band can pull a mark far out, and the centre too.", "The shares of the highest filled and the lowest empty state are means over any states that are degenerate with them. Those within 0.3 eV can differ, since a flatter band nearby can outweigh that state.", "The rest of the states lies in shells that aren't named, such as most elements' outer s, or in no orbital, as between the atoms. Most metals' empty p shells aren't projected on, so their neighbours' counts and shares take in part of that weight.", "These states are calculated without spin–orbit coupling, which would split Re 5d.", "The remaining notes are on the crystal's structure and ground state.", "Without a U, the gap in r²SCAN+rVV10 of a compound with moments on an open d shell can be several times too narrow.", "The magnetic orders were compared without spin–orbit coupling, which is strong on Re, and can change which is lowest.", "r²SCAN+rVV10 can choose the wrong magnetic order, or give one to a crystal that really has none."], "caution": "The crystal's structure or ground state is in some doubt; see the notes after the results.", "values": {"filled_shells": {"Re 5d": {"electrons_per_atom": 3.7, "centre_eV": -6.89, "lower_mark_eV": -8.2, "upper_mark_eV": -0.6}, "Cl 3p": {"electrons_per_atom": 4.8, "centre_eV": -2.61, "lower_mark_eV": -5.6, "upper_mark_eV": -0.5}, "F 2p": {"electrons_per_atom": 5.4, "centre_eV": -5.29, "lower_mark_eV": -7.7, "upper_mark_eV": -4.0}}, "shares_within_0.3_eV_of_the_valence_band_top_percent": {"Re 5d": 54, "F 2p": 38, "Cl 3p": 6, "the rest": 2}, "shares_within_0.3_eV_of_the_conduction_band_bottom_percent": {"Re 5d": 60, "F 2p": 37, "Cl 3p": 1, "the rest": 2}, "shares_of_the_highest_filled_state_percent": {"Re 5d": 51, "F 2p": 38, "Cl 3p": 9, "the rest": 2}, "shares_of_the_lowest_empty_state_percent": {"Re 5d": 60, "F 2p": 36, "Cl 3p": 1, "the rest": 3}, "other_spins_edge_below_the_valence_band_top_eV": 0.28, "other_spins_edge_above_the_conduction_band_bottom_eV": 0.37, "top_and_bottom_have_opposite_spins": false}, "structure": {"cell": {"a": 4.826, "b": 4.702, "c": 14.107, "beta": 90.51}, "sites": [["Re", "2a", 0, 0.3106, 0], ["Cl", "2a", 0.4147, 0.0393, 0.2467], ["Cl", "2a", 0.5842, 0.4264, 0.256], ["F", "2a", 0.139, 0.5513, 0.9101], ["F", "2a", 0.1395, 0.5278, 0.0976], ["F", "2a", 0.3119, 0.0836, -0.0026], ["F", "2a", 0.6882, 0.5377, 1.0026], ["F", "2a", 0.8596, 0.0961, 0.9019], ["F", "2a", 0.8616, 0.0676, 0.0893]], "relaxed_in": "r²SCAN+rVV10", "starting_structure": "a calculated one from the Alexandria database"}, "ground_state": {"method": "r²SCAN+rVV10", "program": "our DFT code", "energy_above_hull_meV_per_atom": 25, "magnetic_order": "ferromagnetic", "kind_of_order_is_decided_in_this_method": false}, "notes_on_the_results": {"notes": ["The remaining notes are on the crystal's structure and ground state.", "The crystal's relaxation moved far from the starting structure.", "The magnetic order is undecided, since the lowest states are too close to rank with confidence."]}, "run_times": {"this_property": ["Our DFT code, r²SCAN+rVV10 single point with density of states (18 atoms, 108 k-points, 576-point k-mesh for the density of states, spin-polarised): 71 s on 16 vCPUs (AMD EPYC)."]}}